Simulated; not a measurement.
{"step": "Rh(C2H4)2(acac)* → Rh(C2H4)2* + acac*", "covered_by": "Si*, 16 in the cell, or 10.2 a nm²", "abbreviations": {"acac": "acetylacetonate, C5H7O2"}, "face": "Rh(111)", "about": "Part of a network of reactions for the thermal atomic layer deposition of Rh on itself. The slab was cut from the crystal at rev-vdW-DF2's lattice (a = 3.811 Å), and is 6.6 Å thick, with its lowest 50% of atoms held. In rev-vdW-DF2's tests of this slab with Cl, CO and an adatom, a finer k-mesh than the energies' moved an energy of adsorption by up to 0.01 eV (0.6%), a wider cell (where the site was the same) by 0.04 eV (2.1%), and more held layers by 0.06 eV (3.0%), where the percentages are of those energies' mean size. The clean slab has no moment in rev-vdW-DF2, but r²SCAN+rVV10 has a magnetic state that is 3 meV an atom lower, which isn't used.", "method": "Plane-wave PAW DFT in our DFT code. rev-vdW-DF2 made the structures and vibrations, from starts that learned potentials proposed, and r²SCAN+rVV10, optB88-vdW and RPBE are single points on those structures. optB88-vdW is close kin to rev-vdW-DF2, so their agreement shows little. RPBE has no dispersion, so it binds large fragments too weakly, to the slab and to each other. A star marks what is adsorbed. Energies are electronic, with no zero-point energy unless they say so. PET-MAD ran with D3 dispersion. The slab is Rh100, with its lowest 50 atoms held, in a cell of 1.57 nm² by 25 Å, with a dipole correction. Its k-mesh is 2×2 shifted for structures and 3×3 for energies, which are extrapolated from a Gaussian smearing of 0.2 eV. Each energy had a search for lower electronic states. rev-vdW-DF2's also tested for a magnet, and the other methods have spin only where it found one. In a bond or a structure the slab's atoms are marked (s) and the layer's (l), and z is from the slab's highest atom under the layer alone. Atoms count as bonded within 1.22 times the sum of their covalent radii plus 0.1 Å, and hollows of different stacking aren't told apart. Wavenumbers are with the slab held still, so by the reduced mass the stretch of a bond to one of its atoms is too low, by up to about half where that atom is much the lighter. The layer is held still too, so the stretch of a heavy atom's bond to one of its light atoms can be several times too low. The layer serves as the surface. Its atoms stay near their places in the lowest arrangement found in which all touch the slab, and none of the slab's moves by over about 1.8 Å. Each energy is taken against that layer alone. Whatever the equation names is added to the whole layer. Whether such a layer would form, or last at a process's temperature, isn't tested here. Each reactant and product is at its lowest found, in a cell of its own with the whole layer.", "the_layer_alone_in_rev-vdW-DF2": {"copies_by_their_bonds": {"Si to 3 Rh": 16}, "contacts_of_bonding_length_between_copies": {"Si–Si": 19}}, "search": "The learned potential PET-MAD began 32 scans, and refined the lowest. Another search began from a low pose of Rh(C2H4)2(acac)* that DFT had relaxed, and DFT also tried pulling that apart. DFT tried only the lowest few paths, and a lower one may exist. Moves between sites are taken to be faster than the step.", "known_errors": ["Against 15 barriers of small molecules on Ru, Rh, Ir and NiAl, derived from measurements (three are those of functionals that match molecular beams, one of them RPBE), the mean absolute error was 0.41 eV (46% of the mean size) in rev-vdW-DF2, 0.50 (55%) in r²SCAN+rVV10, 0.35 (39%) in optB88-vdW and 0.16 (18%) in RPBE. On average rev-vdW-DF2 put the 7 from the gas 0.56 eV (77%) too low, the 5 splittings on the surface 0.29 eV (31%) too low and the 3 recombinations 0.28 eV (22%) too high. In rev-vdW-DF2, 29 differences between them of over 0.2 eV (0.87 on average) were 58% off, and 86% had the right sign. So rev-vdW-DF2 missed our pass mark (0.2 eV and 25%, with differences under 50% off and 85% right in sign). RPBE met it. Trends between faces are barely tested. No measured case had a halogen, a precursor or a large ligand, or was on Mo or a silicide.", "In all 26 whole reactions that were checked against tabulated enthalpies (of metal halides, carbonyls and RuO₄), all four methods put the way from the gaseous precursor to the film too far uphill, by a mean 1.6 to 1.9 eV a molecule (47% to 57% of the mean size). Their spread doesn't show this error, and how it's shared among the steps is unknown.", "That check is of clean faces. Among spectators only two values were checked, water's binding among O on Ru and CO's barrier to burning among O on Rh (with 0.44 of a layer, against the measured 0.5), and the mean absolute error was 0.18 eV (20% of the mean size) in rev-vdW-DF2, 0.33 (37%) in r²SCAN+rVV10, 0.18 (21%) in optB88-vdW and 0.27 (30%) in RPBE. These are too few for a pass.", "A lower arrangement may exist. A fragment that is no step's reactant has seldom had such a start.", "Of 161 random states and tops on covered faces, a search twice as long from another seed found one lower by over 0.1 eV for 29 (18%), by 1.12 eV at most, and only a higher one for 25. It found one for 1 of the 2 that had none.", "In 14 random cases with no spin in the narrower cells, VASP's r²SCAN+rVV10 gave the saddles' heights over their two ends within 0.008 eV of this program's on average (1.0% of their mean size), and 0.04 eV at worst."], "outcome": "The top is a saddle that was converged on DFT's forces, with a negative curvature along its mode. DFT relaxations from its two sides gave the structures before and after it. Those could stop at 0.05 eV/Å, so either may be a shelf and no true minimum. The Rh–O distance is already 2.41 Å in the minimum before this saddle, as such a bond is stretched in the reactant too.", "top_above_the_reactants_eV": {"covered": {"rev-vdW-DF2": 0.08, "r²SCAN+rVV10": 0.15, "optB88-vdW": 0.06, "RPBE": -0.07, "range": "0.22 eV, of values near zero (0.09 eV without RPBE)"}}, "top_above_the_free_molecule_eV": {"covered": {"rev-vdW-DF2": -3.61, "r²SCAN+rVV10": -4.13, "optB88-vdW": -3.73, "RPBE": -1.55, "range": "2.58 eV, 79% of their mean size (0.52 eV without RPBE)", "signs": "agree"}, "clean": {"rev-vdW-DF2": -2.02, "r²SCAN+rVV10": -2.56, "optB88-vdW": -2.03, "RPBE": 0.85}}, "rise_of_the_top_from_the_clean_face_eV": {"rev-vdW-DF2": -1.59, "r²SCAN+rVV10": -1.57, "optB88-vdW": -1.7, "RPBE": -2.4, "range": "0.83 eV, 46% of their mean size (0.13 eV without RPBE)", "signs": "agree"}, "rates": {"about": "By transition-state theory, at kT/h over the highest in free energy of the top and the two sides, with no tunnelling, diffusion or count of equivalent paths. Where two fragments meet, a constant is per site, and is to be multiplied by both coverages. The adsorbate's atoms vibrate harmonically on a rigid slab, with imaginary modes and those under 50 cm⁻¹ raised to that, which understates the entropy of what is loosely bound. They leave out the layer's own vibrations and the entropy of its arrangements. The products apart have no energy here, so no rise to them is counted.", "°C": [200, 300, 400], "forward": {"rev-vdW-DF2_zero_point_change_to_the_top_eV": -0.01, "rev-vdW-DF2_prefactor_over_the_top_at_300_°C_per_s": "6.2e+12", "log10_rate_constant_per_s": {"rev-vdW-DF2": [12.1, 12.2, 12.3], "r²SCAN+rVV10": [11.3, 11.6, 11.8], "optB88-vdW": [12.2, 12.4, 12.5], "RPBE": [13.0, 13.1, 13.1], "range": [1.7, 1.5, 1.3], "range_without_RPBE": [0.9, 0.8, 0.7]}}, "from_the_gas": {"about": "Of an ideal gas that is trapped at every collision, and then either leaves or takes this step, on 15 sites a nm².", "collisions_per_site_and_s_at_10_Pa": [5000.0, 4600.0, 4200.0], "log10_chance_per_collision": {"rev-vdW-DF2": [0.0, 0.0, 0.0], "r²SCAN+rVV10": [0.0, 0.0, 0.0], "optB88-vdW": [0.0, 0.0, 0.0], "RPBE": [0.0, 0.0, 0.0], "range": [0.0, 0.0, 0.0], "range_without_RPBE": [0.0, 0.0, 0.0]}}}, "in_rev-vdW-DF2": {"apart": {"Rh(C2H4)2(acac)*": "Rh to 2 Si; C to 1 Si; O to 1 Si (×2)"}, "along_the_path": {"before": {"eV_against_the_top_on_the_structures_mesh": -0.08, "parting_Rh1–O19_Å": 2.41, "bonded": "Rh to 2 Si; C to 1 Si; O to 1 Si (×2)"}, "top": {"eV_against_the_top_on_the_structures_mesh": 0.0, "parting_Rh1–O19_Å": 3.1, "bonded": "Rh to 2 Si; C to 1 Si; O to 1 Si (×2)"}, "after": {"eV_against_the_top_on_the_structures_mesh": -0.62, "parting_Rh1–O19_Å": 3.45, "bonded": "Rh to 3 Si; C to 1 Si; O to 1 Si (×2)"}}, "at_the_top": {"bonds_to_the_slab_Å": {"Rh1–Si(l)": [2.32, 2.33], "C18–Si(l)": [2.0], "O19–Si(l)": [1.71], "O27–Si(l)": [1.72]}, "own_bonds_Å": {"Rh1–C2": 2.24, "Rh1–C5": 2.27, "C2–C5": 1.39, "Rh1–C8": 2.26, "Rh1–C11": 2.21, "C8–C11": 1.39, "C14–C18": 1.52, "C18–O19": 1.45, "C18–C20": 1.49, "C20–C22": 1.35, "C22–C23": 1.49, "C22–O27": 1.38}, "bader_charge_e": -2.37, "bader_charges_e": {"Rh1": -0.17, "C2": -0.09, "C5": -0.09, "C8": -0.11, "C11": -0.1, "C14": 0.04, "C18": -0.08, "O19": -1.28, "C20": -0.05, "C22": 0.48, "C23": 0.04, "O27": -1.35}, "work_function_eV": {"the_layer_alone": 5.13, "with_it": 4.27}, "wavenumbers_cm-1": "12 53 69 75 81 84 85 124 143 147 154 157 177 215 222 252 266 280 291 298 298 334 382 395 411 457 543 570 587 616 635 695 753 788 797 810 888 889 916 925 928 936 938 944 1006 1014 1023 1059 1149 1180 1185 1198 1237 1243 1279 1347 1360 1407 1410 1413 1416 1418 1428 1494 1508 1607 2920 2926 2971 2996 3019 3022 3022 3029 3037 3039 3092 3093 3101 3118 3130", "structure_Å": "Rh1 0.00 0.00 3.58; C2 -1.96 -0.74 4.38; H3 -2.36 0.09 4.97; H4 -2.59 -1.05 3.53; C5 -0.99 -1.58 4.89; H6 -0.81 -2.55 4.43; H7 -0.61 -1.45 5.90; C8 1.15 1.68 4.58; H9 0.72 2.63 4.28; H10 2.22 1.56 4.38; C11 0.53 0.88 5.54; H12 1.10 0.13 6.08; H13 -0.41 1.21 6.01; C14 2.46 -3.91 4.43; H15 2.11 -3.35 5.31; H16 1.58 -4.32 3.90; H17 3.08 -4.76 4.76; C18 3.25 -2.97 3.54; O19 2.34 -1.95 3.05; C20 4.41 -2.36 4.24; H21 4.93 -2.97 4.99; C22 4.79 -1.07 4.07; C23 5.82 -0.37 4.88; H24 6.63 0.00 4.24; H25 5.37 0.51 5.37; H26 6.24 -1.03 5.65; O27 4.24 -0.28 3.10; Si(l) 0.97 1.02 1.74; Si(l) -0.27 -1.36 1.71; Si(l) 3.74 -3.73 1.75; Si(l) 3.15 -0.94 1.94"}}, "notes": ["Where a top lies below the reactants or the products, the barrier is only the rise to the higher of those."], "doubts": ["Some of these results are doubtful; see the notes after them."], "notes_on_the_results": {"doubts": ["Rh(C2H4)2(acac)* moves an atom of the slab or the layer by 1.03 Å, so it doesn't simply lie on the face as that was cut.", "Rh(C2H4)2(acac)* is 0.28 eV higher in rev-vdW-DF2 in the lowest pose found with no bond past the usual limit.", "In rev-vdW-DF2 1 of 4 starts of Rh(C2H4)2(acac)* didn't stay as they were. The lowest of those became Rh(C2H4)2* + acac*, 0.32 eV above the given state, which may be short-lived.", "On a rigid slab the saddle has no imaginary mode, so its lowest one is left out of the rates.", "The top moves an atom of the slab or the layer by 0.82 Å, so it doesn't simply lie on the face as that was cut."]}, "run_times": ["a search for a fragment's layers with the learned potential PET-MAD (133 atoms): 6,800 s on 16 vCPUs (Intel Xeon).", "anneals by molecular dynamics, and relaxations with a learned potential, and not DFT (116 atoms): 136 s on one shared H100.", "relaxations with a learned potential, and not DFT (116 atoms): 2 s on one shared H100.", "rev-vdW-DF2 relaxation of a slab in our DFT code, 5 runs (116 atoms): 105 to 342 s each on 16 vCPUs (AMD EPYC, Intel Xeon).", "rev-vdW-DF2 single point on a slab in our DFT code, with a search for lower electronic states, 4 runs (116 to 143 atoms): 64 to 1,381 s each on 16 vCPUs (AMD EPYC, Intel Xeon).", "a search for a fragment's poses with the learned potential PET-MAD (143 atoms): 3,587 s on 16 vCPUs (AMD EPYC).", "a search for a step's saddles with the learned potential PET-MAD, 2 runs (143 atoms): 3,194 to 3,330 s each on 16 vCPUs (AMD EPYC, Intel Xeon).", "rev-vdW-DF2 search for a saddle and its ends in our DFT code, with the learned potential PET-MAD choosing the steps, 3 runs (143 atoms): 5,372 to 6,829 s each on 16 vCPUs (AMD EPYC, Intel Xeon).", "r²SCAN+rVV10 single point on a slab in our DFT code, with a search for lower electronic states, 2 runs (116 to 143 atoms): 298 to 400 s each on 16 vCPUs (AMD EPYC).", "optB88-vdW single point on a slab in our DFT code, with a search for lower electronic states, 2 runs (116 to 143 atoms): 84 to 262 s each on 16 vCPUs (AMD EPYC, Intel Xeon).", "RPBE single point on a slab in our DFT code, with a search for lower electronic states, 2 runs (116 to 143 atoms): 184 to 225 s each on 16 vCPUs (Intel Xeon).", "rev-vdW-DF2 force constants of an adsorbate by finite differences in our DFT code, 5 runs (143 atoms): 1,254 to 2,454 s each on 16 vCPUs (AMD EPYC, Intel Xeon)."]}